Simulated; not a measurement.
{"formula": "Sr2IrTaO6", "space_group": "C2/m", "property": "refractive index and optical absorption", "method": {"name": "r²SCAN by independent particles, moved to HSE06's gap, without excitons, local fields, phonons or spin–orbit coupling", "program": "dft", "known_error": "In our tests on 54 crystals with direct gaps over 1.2 eV, it missed the refractive index measured below the gap by 3% on average, while Abbe numbers were about a quarter too high, and absorption near the edge was often only half the measured."}, "notes": ["If p, d or f levels of Ir form a band edge, spin–orbit coupling mixes them, which can brighten a weak or forbidden transition, though not one that parity forbids, and can shrink the spread between polarisations.", "If this gap lies between the filled and the empty d levels of Ir, excitations within that shell can absorb light far below it.", "The onsets share the error of HSE06's gap. We have no test on such crystals, and in our tests on nine compounds of Pd, Pt or Ir without moments, none an oxide, fluoride or chloride, HSE06 missed the measured gap by 0.3 eV on average, either way.", "Coordinates of k are in the reciprocal axes of the conventional cell.", "The remaining notes are on the crystal's structure and ground state.", "In our tests on compounds of Rh, Ir, Pd, Pt or Au with oxygen or a halogen, the gap in r²SCAN was typically 30 to 50% narrower than HSE06's, which may itself be too wide.", "With spin–orbit coupling a gap in r²SCAN is usually too narrow, so it needn't be nearer the real one than the gap without."], "caution": "Some of these results are doubtful; see the notes after them.", "values": {"refractive_index_at_long_wavelengths": 2.24, "electronic_permittivity": 5.03, "refractive_index_at_589_nm": 2.32, "refractive_index_at_589_nm_by_polarisation": {"along b": 2.32, "nearly perpendicular to the bc plane": 2.32, "at 6° from c": 2.33}, "birefringence_at_long_wavelengths": 0.014, "birefringence_at_589_nm": 0.015, "abbe_number": 20, "onset_of_direct_absorption_at_1_per_μm_eV": 3.56, "onset_above_band_gap_eV": 0.44, "onset_of_direct_absorption_at_10_per_μm_eV": 4.35, "direct_absorption_at_589_nm_per_μm": 0, "efficiency_of_an_ideal_solar_cell_0.5_μm_thick_by_direct_absorption_percent": 1.2}, "structure": {"cell": {"a": 9.76, "b": 5.602, "c": 5.682, "beta": 125.62}, "sites": [["Sr", "4i", 0.2514, 0, 0.7546], ["Ir", "2a", 0, 0, 0], ["Ta", "2d", 0, 0.5, 0.5], ["O", "4i", 0.2545, 0, 0.3111], ["O", "8j", 0.0298, 0.2529, 0.7742]], "relaxed_in": "r²SCAN", "starting_structure": "a calculated one, made by putting other elements into a structure from the Materials Project or the Crystallography Open Database and relaxing it with the learned potential PET-OMat"}, "ground_state": {"method": "r²SCAN", "program": "dft", "energy_above_hull_meV_per_atom": 11, "magnetic_order": "none"}, "notes_on_the_results": {"notes": ["Every transition is moved up by 1.26 eV, which makes the least direct gap 3.16 eV, as in HSE06. The band gap in HSE06 is 3.11 eV, and without phonons nothing is absorbed between the two.", "The transition across r²SCAN's least direct gap, at the zone-boundary point k = (0.5, 0.5, −0.5), is forbidden or nearly so: its Kane energy 2|p|²/m is under 0.01 eV. No transition at that point up to 3.0 eV higher has a mean Kane energy of 1 eV.", "Direct absorption that is under 1 per μm, but can still matter in a thick piece, begins at the least direct gap of 3.16 eV.", "Some polarisation reaches 1 per μm at 3.49 eV, and at 3.70 eV all of them do, a spread of 0.21 eV. The first polarisation lies at 46° from a and the last along c, 78° apart.", "Up to 10 eV, the mean ε₂, smoothed, has peaks of 10 at 4.8 eV and 8.5 at 7.5 eV.", "Sunlight (AM1.5G) offers 1.3 mA/cm² above the band gap of 3.11 eV, of which a film 500 nm thick on a mirror, with no reflection at its front, absorbs 0.5. With only the radiative loss of a perfect absorber with that gap, a film's efficiency would be 1.2%.", "Spin–orbit coupling, which is left out, narrows the least direct gap by 0.10 eV, and may move the onsets by as much."]}, "run_times": {"this_property": ["HSE06 single point with band energies (10 atoms, 4×4×4 k-mesh, bands at 3 k-points): 14 s on 16 vCPUs (AMD EPYC).", "r²SCAN single point with independent-particle optics, 2 runs (10 atoms, 5×5×5 k-mesh): 12 s (1 k-point for the optics, 35 empty bands) and 27 min (49 empty bands) on 4 vCPUs.", "Together these used 1.9 vCPU-hours."]}}